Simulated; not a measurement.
{"formula": "Sr2GaSbO6", "space_group": "I4/m", "property": "point defect", "of": {"defect": "Ga on Sr's site"}, "method": {"name": "HSE06 supercell at one k-point, with the atoms held where r²SCAN left them after a search in PBEsol, and corrected for its size", "program": "VASP 6.6.1, with our DFT code for the band gap and the permittivities, and pydefect 0.10.1 for the correction", "known_error": "This sort of defect wasn't checked systematically, but donors' levels deeper than 0.1 eV were 0.3 eV from measured ones on average, and anion vacancies' 0.5 eV."}, "notes": ["Charges from +1 to −1 were calculated, in a supercell of 60 atoms whose images lie 9.6 Å apart. There, at one mean-value k-point, away from Γ, VASP relaxed 13 defect structures with PBEsol, and then, with r²SCAN, the best at each charge that the defect held. A relaxation stops, often at its first step in the second functional, once it is predicted to gain under 4 meV more in the first or 8 meV in the second, and that gain is counted. One that runs out of steps may have up to 50 meV left. The size correction (after Kumagai and Oba) uses a static permittivity of 17.3 to 17.6 by axis.", "VASP then ran HSE06 on three of the defect's structures and on the perfect cell, with the atoms held. Those are the states that were stable in r²SCAN or might become so, and the hybrid hasn't tested any other charge. The valence-band top is the perfect cell's highest level, moved by r²SCAN's step from its k-point to the true top, and the gap of 3.2 eV is HSE06's by our DFT code. These values leave out spin–orbit coupling, which hardly changes the ground state's gap.", "Only the nearest neighbours are listed, so longer bonds may be left out.", "The remaining notes are on the crystal's structure and ground state.", "The gap in r²SCAN is typically 20 to 30% too narrow, by our tests."], "caution": "Some of these results are doubtful; see the notes after them.", "values": {"host_band_gap_eV": 3.23, "stable_charges": null, "transition_levels": [{"charges": "+1/-1", "above_valence_band_eV": null, "below_conduction_band_eV": null}]}, "structure": {"cell": {"a": 5.535, "c": 7.961}, "sites": [["Sr", "4d", 0, 0.5, 0.25], ["Ga", "2a", 0, 0, 0], ["Sb", "2b", 0, 0, 0.5], ["O", "4e", 0, 0, 0.2513], ["O", "8h", 0.2151, 0.2847, 0]], "relaxed_in": "r²SCAN", "starting_structure": "a calculated one from the Materials Project"}, "ground_state": {"method": "r²SCAN", "program": "our DFT code", "energy_above_hull_meV_per_atom": 0, "magnetic_order": "none"}, "notes_on_the_results": {"notes": ["As the Fermi level rises through the gap, the defect's charge seems to go from +1 to −1. (+1/−1) isn't settled: at a charge of 0, the study in r²SCAN, with self-interaction taken out, traps its electron, and the hybrid binds it less than that study does, and by under 0.6 eV if at all, on a structure from that study. Whatever that state's energy, the charges +1 and −1 cross 3.05 eV above the valence-band top and 0.19 eV below the conduction-band bottom, so the donor level is at least that deep. The charge of −1 may not be stable at all, since the state at a charge of 0 may lie lower.", "Counting from the valence-band top, the study from r²SCAN's energies, in the same gap, has (+1/0) at 2.69 eV. That study's energy at a charge of 0 isn't plain r²SCAN's, whose self-interaction tends to spread a carrier. The trapped electron's energy is taken from its orbital, as calculated in the same structure without that carrier. Not all of that study's levels are settled.", "At a charge of +1, it has 5 O at 1.96 to 2.04 Å, where Sr had 12 O at 2.61 to 2.99 Å (of which 7 O are now 3.18 to 3.66 Å away), and lies 1.0 Å off the site. At a charge of −1, it has 12 O at 2.56 to 3.11 Å, where Sr had 12 O at 2.61 to 2.99 Å.", "With self-interaction taken out, the study in r²SCAN traps an electron 0.55 eV from the conduction-band bottom, at a charge of 0. Methods can differ by half an eV or more on such a carrier, even on one structure.", "These further numbers aren't settled. A state at a charge of 0 isn't counted, since a carrier is bound less than in r²SCAN with its self-interaction taken out. If it is counted, then by HSE06's own states, at +1, 0 and −1, (+1/0) lies 0.05 eV inside the conduction band.", "No starting structure put a second electron into the first one's distortion, so a state with two may lie lower than any here, which would deepen its level or add one.", "HSE06 often makes so wide a gap too narrow, by a few tenths of an eV or, in the widest, by over 2 eV, so levels may lie further from one edge or both than is given, and one just inside the true gap may be missed."]}, "run_times": {"this_property": ["Our DFT code, HSE06 single point with band energies (10 atoms, 4×4×4 k-mesh, bands at 2 k-points): 12 s on 16 vCPUs (AMD EPYC).", "Our DFT code, r²SCAN single point with band energies (10 atoms, 6×6×6 k-mesh, bands at 4 k-points): 12 s on 4 vCPUs (Intel Xeon Platinum 8259CL).", "Our DFT code, r²SCAN DFPT Γ-point phonons, permittivity and Born charges with their ground state (10 atoms, 5×5×5 k-mesh, further k-points of its own for the field's response): 45 s on 4 vCPUs (AMD EPYC 9R45).", "pydefect, finite-size charge corrections, 17 runs: 2 to 4 s each on 4 vCPUs (AMD EPYC), summing to 44 s.", "Its runs, timed or not, include those on the perfect crystal, and the semilocal search for the defect's structures."]}}